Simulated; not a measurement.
{"formula": "Ag2SbTe2Se", "space_group": "Cmc2_1", "property": "relaxed structure and formation energy", "method": {"name": "r²SCAN+rVV10", "program": "dft"}, "notes": ["The values with spin–orbit coupling rest on a further run, with no atom moved. All the others leave it out.", "The hull is built from a list of measured and predicted phases of these elements, in the same method. Most of those were relaxed by a learned potential and then loosely by DFT, which in a few left the potential's cell as it was.", "In our tests the cohesive energies of 22 transition metals missed by 0.4 eV per atom on average, and a compound carries its elements' errors in proportion.", "The states at the Fermi level are averaged over about 0.1 eV.", "Our list of phases has no other structure of this formula, so none was compared."], "caution": "Some of these results are doubtful; see the notes after them.", "structure": {"cell": {"a": 12.175, "b": 7.247, "c": 7.968}, "sites": [["Ag", "8b", 0.163, 0.2448, 0], ["Sb", "4a", 0, 0.2433, 0.5215], ["Te", "8b", 0.1691, 0.0964, 0.3161], ["Se", "4a", 0, 0.4376, 0.8851]], "relaxed_in": "r²SCAN+rVV10", "before_relaxation": {"source": "a calculated one from the Alexandria database", "space_group": "Cmc2_1", "cell": {"a": 13.168, "b": 7.492, "c": 8.026}, "sites": [["Ag", "8b", 0.1608, 0.1796, 0], ["Sb", "4a", 0, 0.3256, 0.4958], ["Te", "8b", 0.1709, 0.156, 0.3451], ["Se", "4a", 0, 0.3549, 0.8713]]}}, "values": {"formation_energy_eV_per_atom": -0.026, "energy_above_hull_meV_per_atom": 115, "cohesive_energy_eV_per_atom": 2.83, "band_gap_eV": 0.0, "states_at_fermi_level_per_eV_per_atom": 0.6, "unenhanced_sommerfeld_coefficient_mJ_per_K2_per_mol_of_atoms": 1.41, "density_g_per_cm3": 6.35, "volume_Å3_per_atom": 29.29, "magnetic_order": "none", "formation_energy_with_spin_orbit_eV_per_atom": -0.026, "band_gap_with_spin_orbit_eV": 0.0, "states_at_fermi_level_with_spin_orbit_per_eV_per_atom": 0.56, "dimensions_of_bonding": 3, "is_polar": true, "nearest_neighbours_Å": {"Sb–Se": 2.56, "Ag–Se": 2.59, "Ag–Te": 2.74}, "neighbours": {"Ag": "1 Se at 2.59 Å and 3 Te (1 at 2.74, 1 at 2.77 and 1 at 2.87 Å) [AgSeTe₃, with angles of 94 to 129°]", "Sb": "2 Se at 2.56 and 3.22 Å and 2 Te at 2.84 Å [SbSeTe₂ trigonal pyramid]", "Te": "3 Ag (1 at 2.74, 1 at 2.77 and 1 at 2.87 Å) and 1 Sb at 2.84 Å", "Se": "2 Sb at 2.56 and 3.22 Å and 2 Ag at 2.59 Å"}, "shortest_distances_of_other_pairs_Å": {"Ag–Ag": 3.97}, "lowest_mixture_of_other_formulas": [{"formula": "Ag2Te", "space_group": "P2_1/c", "share_of_atoms": 0.5, "formation_energy_eV_per_atom": -0.081, "structure_is_from": "the Materials Project"}, {"formula": "Sb2Se3", "space_group": "Pnma", "share_of_atoms": 0.208, "formation_energy_eV_per_atom": -0.289, "structure_is_from": "the Materials Project"}, {"formula": "Sb2Te2Se", "space_group": "R-3m", "share_of_atoms": 0.208, "formation_energy_eV_per_atom": -0.194, "structure_is_from": "the Materials Project"}, {"formula": "Te", "share_of_atoms": 0.083}], "energy_above_that_mixture_meV_per_atom": 115}, "notes_on_the_results": {"notes": ["DFT reaches this structure both by itself and after a learned potential has taken the relaxation's first steps. No distortion of lower symmetry was looked for, except any that an order of spins or orbitals brings, so the crystal may be unstable against one.", "The crystal's relaxation moved far from the starting structure.", "Through its 3 Te and 1 Se, Ag shares corners with 7 Ag (Ag–Se/Te–Ag 96 to 144°) and 5 Sb. Through its 2 Te and 2 Se, Sb shares corners with 10 Ag and 2 Sb (Sb–Se–Sb 141°).", "The formation energy is relative to fcc Ag, rhombohedral Sb, trigonal Te and trigonal Se.", "No lower state came from starting with parallel or opposed spins."], "on_the_method": {"known_error": "On compounds with a large volume per atom in our tests, it missed measured formation enthalpies by 0.06 eV per atom and volumes by 1.7% on average. Its competing phases and elements may have used any of our builds. Put on one zero, their energies agreed within 0.13 meV per atom in nine of ten, but about one magnetic run in fifty ended in another state."}}, "run_times": {"relaxation_and_ground_state": ["The learned potential PET-MAD, first guess at the structure, which DFT may not use (12 atoms): 13 s on 4 vCPUs (AMD EPYC).", "r²SCAN+rVV10 single point, 3 runs (12 atoms): from 21 s (96 k-points, light settings) to 28 s (3×3×3 k-mesh, spin-polarised) on 4 vCPUs (AMD EPYC), summing to 76 s.", "r²SCAN+rVV10 single point, 9 runs: from 11 s (12 atoms, 96 k-points, spin-polarised, light settings) to 22 s (24 atoms, 48 k-points, spin-polarised, light settings) on 16 vCPUs (AMD EPYC), summing to 2.3 min.", "r²SCAN+rVV10 relaxation, 3 runs (12 atoms): from 8 s (48 k-points, 2 steps) to 36 s (5×5×5 k-mesh, 11 steps) on 16 vCPUs (AMD EPYC), summing to 72 s.", "r²SCAN+rVV10 single point with band energies (12 atoms, 144 k-points, bands at 108 k-points): 26 s on 16 vCPUs (AMD EPYC).", "r²SCAN+rVV10 single point with density of states (12 atoms, 64 k-points, 512-point k-mesh for the density of states): 20 s on 16 vCPUs (AMD EPYC).", "r²SCAN+rVV10+SOC single point with density of states (12 atoms, 64 k-points, 512-point k-mesh for the density of states): 53 s on 16 vCPUs (AMD EPYC).", "Together these used 88 vCPU-minutes."]}}